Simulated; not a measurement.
{"formula": "NpSn2F8", "space_group": "C2/m", "property": "Mössbauer parameters", "of": {"nucleus": "237Np"}, "method": {"name": "r²SCAN+rVV10", "program": "dft", "known_error": "In our tests its isomer shifts missed 6 measured ones by 6 mm/s on average, of a range of 92."}, "notes": ["The parameters are for atoms at rest. They are calculated with harder PAW data than usual. Velocities are for the γ ray of 59.54 keV. The coupling is eQVzz, for the ground level's tabulated quadrupole moment Q of +3886 mb (Stone, IAEA, INDC(NDS)-0833, 2021).", "The isomer shift is against NpAl₂, from the density at the nucleus by a straight line that is fitted to the measured shifts of 6 sites. So few sites, of which only one is in a metal, make the known error itself unsure. The one of Np(VI) was missed by 16 mm/s when it was left out of the fit. We haven't compared this nucleus's calculated couplings with measured ones.", "Spin–orbit coupling is left out, which can move the gradients at and beside Np and Sn. In our tests it moved some heavy elements' by next to nothing, and Bi's in Bi₂Se₃ by over half.", "The gradients are those of the magnetic state, whose order, uneven filling of the orbitals or slight distortion can give a site a gradient or an asymmetry that the structure's symmetry forbids.", "The remaining notes are on the crystal's structure and ground state.", "A partly filled 5f shell has several states in r²SCAN, and a calculation can end in one that is up to 0.1 eV per atom above the lowest, with another gap and another ranking of the magnetic orders.", "The ground state's moments on neptunium are the spins alone, without the orbital moments that spin–orbit coupling brings. The real moments on neptunium, and their order, may be quite different, or they may vanish.", "r²SCAN puts the filled 5f levels of neptunium too high and the empty ones too low, so the real gap may be much wider than r²SCAN's, as it was by 1.5 to 2 eV in our tests of three dioxides.", "With spin–orbit coupling a gap in r²SCAN+rVV10 is usually too narrow, so it needn't be nearer the real one than the gap without.", "r²SCAN+rVV10 can choose the wrong magnetic order, or give one to a crystal that really has none."], "caution": "The crystal's structure or ground state is in some doubt; see the notes after the results.", "structure": {"cell": {"a": 14.793, "b": 4.006, "c": 5.718, "beta": 112.56}, "sites": [["Np", "2a", 0, 0, 0], ["Sn", "4i", 0.3216, 0, 0.3484], ["F", "4i", 0.0992, 0, 0.4193], ["F", "4i", 0.1405, 0, 0.9688], ["F", "4i", 0.2863, 0, 0.676], ["F", "4i", 0.5048, 0, 0.7909]], "relaxed_in": "r²SCAN+rVV10", "starting_structure": "a calculated one from the Alexandria database"}, "values": {"sites": {"Np": {"isomer_shift_mm_per_s": -4, "quadrupole_coupling_mm_per_s": null}}}, "ground_state": {"method": "r²SCAN+rVV10", "program": "dft", "energy_above_hull_meV_per_atom": 51, "magnetic_order": "ferromagnetic", "kind_of_order_is_decided_in_this_method": false}, "notes_on_the_results": {"notes": ["At Np the calculation gives a quadrupole coupling eQVzz of −17.69 mm/s, from Vzz = −9.04 at 31° to its shortest bond (to F) and η = 0.28, with Vzz in 10²¹ V/m².", "No quadrupole coupling is given as a value, since the f shell may be partly filled, and this calculation can't be relied on for which of its orbitals are filled.", "No hyperfine field is given, since at Np it usually comes mostly from the 5f electrons' orbital moment, which needs spin–orbit coupling.", "The remaining notes are on the crystal's structure and ground state.", "The magnetic order is undecided, since the lowest states are too close to rank with confidence.", "The gap depends on the order: in r²SCAN+rVV10 and on the same k-points, another state, with opposed spins and no net moment, has a gap that is 0.08 eV wider."]}, "run_times": {"this_property": ["r²SCAN+rVV10 single point with electric field gradients (11 atoms, 360 k-points, spin-polarised, 800 eV cutoff): 94 s on 16 vCPUs (Intel Xeon)."]}}